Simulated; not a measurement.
{"formula": "Li4NiWO6", "space_group": "C2", "property": "refractive index and optical absorption", "method": {"name": "r²SCAN+U by independent particles, moved to HSE06's gap, without excitons, local fields, phonons or spin–orbit coupling", "program": "dft", "known_error": "We have no test on magnets, and in our tests on 54 other crystals with direct gaps over 1.2 eV, it missed the refractive index measured below the gap by 3% on average."}, "notes": ["In a magnet one shift for all transitions is crude, and those within an ion's own shell, which colour many such crystals, are missing. If p, d or f levels of W form a band edge, spin–orbit coupling mixes them, which can brighten a weak or forbidden transition, though not one that parity forbids, and can shrink the spread between polarisations.", "Spin–orbit coupling, which is left out, narrows the band gap by an estimated 0.10 eV, and may move the onsets by as much.", "The onsets share the error of HSE06's gap. In our tests on 44 magnetic insulators of 3d metals, HSE06 missed the measured gap, mostly an edge of absorption, by 0.7 eV on average, and was usually too wide.", "Coordinates of k are in the reciprocal axes of the conventional cell.", "The remaining notes are on the crystal's structure and ground state.", "In our tests on oxides of divalent Mn or Ni, the gap in r²SCAN with a U was mostly too narrow, by up to 1.8 eV.", "r²SCAN+U can choose the wrong magnetic order, or give one to a crystal that really has none."], "caution": "The crystal's structure or ground state is in some doubt; see the notes after the results.", "values": {"refractive_index_at_long_wavelengths": 2.04, "electronic_permittivity": 4.16, "refractive_index_at_589_nm": 2.1, "refractive_index_at_589_nm_by_polarisation": {"nearly perpendicular to the ab plane": 2.04, "along b": 2.11, "at 7° from a": 2.14}, "birefringence_at_long_wavelengths": 0.078, "birefringence_at_589_nm": 0.09, "abbe_number": 24, "onset_of_direct_absorption_at_1_per_μm_eV": 4.12, "onset_above_band_gap_eV": 0.15, "onset_of_direct_absorption_at_10_per_μm_eV": 4.36, "direct_absorption_at_589_nm_per_μm": 0, "efficiency_of_an_ideal_solar_cell_0.5_μm_thick_by_direct_absorption_percent": 0.0}, "structure": {"cell": {"a": 5.097, "b": 8.807, "c": 5.082, "beta": 109.79}, "sites": [["Li", "2a", 0, 0, 0], ["Li", "2a", 0, 0.3191, 0], ["Li", "2a", 0, 0.6706, 0], ["Li", "2b", 0, 0.1622, 0.5], ["Ni", "2b", 0, 0.83, 0.5], ["W", "2b", 0, 0.4961, 0.5], ["O", "4c", 0.2289, 0.653, 0.7351], ["O", "4c", 0.2325, 0.4944, 0.2715], ["O", "4c", 0.2365, 0.343, 0.7343]], "relaxed_in": "r²SCAN+U (U = 2.4 eV on Ni and 3 eV on W)", "starting_structure": "a calculated one from the Open Quantum Materials Database"}, "ground_state": {"method": "r²SCAN+U", "program": "dft", "energy_above_hull_meV_per_atom": 21, "magnetic_order": "ferromagnetic", "kind_of_order_is_decided_in_this_method": false}, "notes_on_the_results": {"notes": ["Every transition is moved up by 0.88 eV, which makes the least direct gap 3.99 eV, as in HSE06. The band gap in HSE06 is 3.97 eV, and without phonons nothing is absorbed between the two.", "The transition across r²SCAN+U's least direct gap, at the zone-boundary point k = (0, 1, 0), is weak: its Kane energy 2|p|²/m is 0.15 eV, as a mean over polarisations. The first transition at that point whose mean Kane energy is 1 eV or more lies 2.21 eV higher.", "Some polarisation reaches 1 per μm at 4.08 eV, and at 4.22 eV all of them do, a spread of 0.14 eV. The first polarisation lies nearly perpendicular to the bc plane and the last nearly perpendicular to the ab plane, 74° apart.", "Up to 11 eV, the mean ε₂, smoothed by 0.1 eV, has peaks of 5.0 at 5.5 eV, 5.8 at 6.5 eV, 2.3 at 7.6 eV and 6.0 at 10.6 eV.", "The remaining notes are on the crystal's structure and ground state.", "The magnetic order is undecided, since the lowest states are too close to rank with confidence.", "The gap depends on the order: in r²SCAN+U and on the same k-points, another state, with opposed spins and no net moment, has a gap that is 0.17 eV wider."]}, "run_times": {"this_property": ["HSE06 single point with band energies (12 atoms, 60 k-points, bands at 5 k-points, spin-polarised): 34 s on 16 vCPUs (Intel Xeon).", "r²SCAN+U single point with independent-particle optics (12 atoms, 450 k-points, 79 bands, k·p interpolation between the k-points, spin-polarised): 35 s on 16 vCPUs (AMD EPYC).", "r²SCAN+U single point with independent-particle optics (12 atoms, 450 k-points, 1 k-point for the optics, 28 empty bands, spin-polarised): 77 s on 16 vCPUs (Intel Xeon).", "Together these used 39 vCPU-minutes."]}}